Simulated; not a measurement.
{"formula": "La3NS3", "space_group": "Pnma", "property": "band gap", "method": {"name": "HSE06, without phonons or spin–orbit coupling, but for the values that name the coupling", "program": "dft", "known_error": "In our tests on 150 semiconductors to which it gave 1 to 4 eV, HSE06 missed the measured gap by 0.3 eV on average, and was up to about 1 eV too narrow in ionic ones."}, "values": {"band_gap_eV": 2.17, "gap_type": "direct", "valence_top_at": "Γ", "conduction_bottom_at": "Γ", "least_direct_gap_eV": 2.17, "band_gap_with_spin_orbit_eV": 2.14}, "structure": {"cell": {"a": 12.317, "b": 4.165, "c": 13.268}, "sites": [["La", "4c", 0.0364, 0.25, 0.1522], ["La", "4c", 0.0913, 0.25, 0.626], ["La", "4c", 0.226, 0.25, 0.8693], ["N", "4c", 0.0525, 0.25, 0.7978], ["S", "4c", 0.0751, 0.25, 0.3925], ["S", "4c", 0.2681, 0.25, 0.203], ["S", "4c", 0.3579, 0.25, 0.5003]], "relaxed_in": "r²SCAN", "starting_structure": "a calculated one from the Materials Project"}, "ground_state": {"method": "r²SCAN", "program": "dft", "energy_above_hull_meV_per_atom": 0, "band_gap_eV": 1.66, "magnetic_order": "none"}, "notes_on_the_results": {"notes": ["The gap with spin–orbit coupling is HSE06's, less the 0.03 eV that the coupling takes from the gap in r²SCAN on this structure."]}, "run_times": {"this_property": ["HSE06 single point (28 atoms, 12 k-points): 24 s on 32 vCPUs (AMD EPYC).", "r²SCAN+SOC single point with band energies (28 atoms, 20 k-points, with a search for the band edges over many further k-points): 39 s on 16 vCPUs (AMD EPYC).", "Together these used 23 vCPU-minutes.", "Of these, the runs added for a study of the band edges with spin–orbit coupling (methods run: r²SCAN+SOC) used 10 vCPU-minutes.", "A calculation may also rest on runs that weren't added for it."]}}